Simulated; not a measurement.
{"formula": "Mg2ZnO3", "space_group": "Cmc2_1", "property": "point defect", "of": {"defect": "Mg vacancy"}, "method": {"name": "r²SCAN supercell at one k-point, searched from several starting structures in PBEsol, corrected for its size, and set against HSE06's band edges", "program": "VASP 6.6.1, with our DFT code for the band edges and the permittivity, and pydefect 0.10.1 for the correction", "known_error": "This sort of defect wasn't checked systematically, but donors' levels deeper than 0.1 eV were 0.4 eV from measured ones on average, and anion vacancies' 0.6 eV, and localised holes were up to 0.8 eV too deep; formation energies were 0.5 eV off for Schottky and Frenkel pairs, nearly all in halides, and a like calculation of neutral oxygen vacancies was 0.8 eV off."}, "notes": ["Charges from +4 to −2 were calculated, in a supercell of 72 atoms whose images lie 9.8 Å apart. There, at one mean-value k-point, away from Γ, VASP relaxed 56 defect structures with PBEsol, and then, with r²SCAN, the best at each charge that the defect held. A relaxation stops, often at its first step in the second functional, once it is predicted to gain under 4 meV more in the first or 8 meV in the second, and that gain is counted. One that runs out of steps may have up to 50 meV left. The size correction (after Kumagai and Oba) uses a static permittivity of 6.1 to 7.3 by axis.", "At a charge of 0 or above, the vacancy's holes can bond the anions around it in many ways. So further starting structures brought those anions together, or moved one towards the empty site. The most promising new structures, if any, were also relaxed in r²SCAN, and count where it finds them clearly lower. A still lower one isn't ruled out.", "The remaining notes are on the crystal's structure and ground state.", "The gap in r²SCAN is typically 20 to 30% too narrow, by our tests."], "caution": "Some of these results are doubtful; see the notes after them.", "structure": {"cell": {"a": 9.781, "b": 5.645, "c": 5.131}, "sites": [["Mg", "8b", 0.1663, 0.168, 0], ["Zn", "4a", 0, 0.3324, 0.4979], ["O", "4a", 0, 0.3329, 0.8865], ["O", "8b", 0.1677, 0.1648, 0.3856]], "relaxed_in": "r²SCAN", "starting_structure": "a calculated one from the Alexandria database"}, "values": {"host_band_gap_eV": 4.3, "stable_charges": null, "transition_levels": [{"charges": "0/-1", "above_valence_band_eV": null, "below_conduction_band_eV": null}, {"charges": "-1/-2", "above_valence_band_eV": 2.72, "below_conduction_band_eV": 1.57, "kind": "hole localised at the defect"}], "formation_energy_with_fermi_level_at_valence_band_top_eV": {"+2": 3.23, "+1": 3.97, "0": null, "-1": 5.51, "-2": 8.23}, "formation_energy_with_fermi_level_in_mid_gap_eV": 3.36, "growth_for_these_energies": {"favours_the_defect": "most", "chemical_potentials_from_elements_at_0_K_eV": {"Mg": -4.85}, "in_equilibrium_with": ["the phases into which the crystal would decompose, in its place", "O₂ gas at 1000 K and 1 bar", "solid MgO from the Materials Project"]}, "opposite_growth": {"chemical_potentials_from_elements_at_0_K_eV": {"Mg": -2.67}, "in_equilibrium_with": ["the phases into which the crystal would decompose, in its place", "elemental Zn", "solid MgO from the Materials Project", "solid ZnO from the Materials Project"], "adds_to_formation_energy_eV": 2.17}, "unpaired_electrons": {"-1": 1, "-2": 0}, "capture_of_a_carrier": {"charge_before": -1, "captures": "electron", "zero_phonon_line_eV": 1.58, "relaxation_energy_eV": 0.8, "mean_phonon_energy_meV": 58, "huang_rhys_factor": 13.7, "classical_barrier_to_nonradiative_capture_eV": 0.19, "emission_peak_if_radiative_eV": 0.77, "emission_width_at_300_K_eV": 0.57}}, "ground_state": {"method": "r²SCAN", "program": "our DFT code", "energy_above_hull_meV_per_atom": 72, "magnetic_order": "none"}, "notes_on_the_results": {"notes": ["Aligned by the mean electrostatic potential, HSE06's valence-band top lies 0.87 eV below r²SCAN's, and its conduction-band bottom 0.26 eV above r²SCAN's, whose gap is 3.17 eV with the supercell's settings. Unless it is said below, a deep level stays put while those edges move, so its depth changes by that edge's shift.", "The level (0/−1) isn't given: a further hole may well be held like the one before it, but this method can't show how deeply. At the level (−1/−2) the hole is localised on a single O (one with 1 Mg and 2 Zn neighbours). Its energy is taken from the orbital that it empties, in the distorted cell with that orbital filled, since r²SCAN would spread it out, and moves with the valence-band top from r²SCAN to HSE06.", "At a charge of −2, its 4 nearest O (at first 1.97 Å away) move by 0.2 to 0.5 Å outwards. At a charge of +1, with one unpaired electron and 58% of the atoms' spin on one O, one O atom nearby moves 2.4 Å, into the empty site, and then has 1 O at 1.44 Å. At a charge of +2, one O atom nearby moves 2.2 Å, into the empty site, and then has 2 O at 1.47 to 1.51 Å. At a charge of −1 the defect has the localised hole. 75% of its orbital is on one O. The O's bond to Mg, of 1.89 Å, lengthens by 0.09 Å, and its 2 bonds to Zn, of 1.90 Å, lengthen by 0.08 Å.", "These energies put the crystal 72 meV per atom above its competing phases of other formulas, so it is taken as level with them, which narrows the chemical potentials' range or fixes them.", "At a charge of −1 the defect can capture an electron from the conduction-band bottom, which frees 1.58 eV. The atoms then move, by 1.8 amu^½ Å in mass-weighted distance, and give 0.80 eV to phonons, so the emission peaks at 0.77 eV. Of that relaxation, 0.34 eV is the correction for the cell's size, mostly for the ions' polarisation beyond it. The motion and its forces are only those within the cell. By the forces that set off that motion, the phonons' mean energy is 58 meV, and so the Huang–Rhys factor is 14. That makes the band 0.51 eV wide at half its height in the cold, and 0.57 eV at 300 K. The two states' parabolas cross 0.19 eV up, which is the classical barrier to capture without light. Any error in HSE06's gap passes into these energies. Stiff modes rule the phonons' mean energy, so the Huang–Rhys factor is a lower bound. In our tests in GaN, this method's emission peaks were 0.15 to 0.9 eV too low.", "These further numbers aren't settled. A state at a charge of 0 isn't counted, since this method can't put a further, loosely held hole on the same footing as the trapped first one. If it is counted, then by r²SCAN's own states, at +4, +3, +2, +1, 0, −1 and −2, without the trapped one, (+2/0) lies 0.52 eV above the valence-band top, and (0/−1) lies 1.59 eV above the valence-band top.", "By this method a hole also traps itself in the perfect crystal, by 0.38 eV, so no more than the rest of its depth binds it to the defect. Whether a charge more positive than 0 is stable isn't known, since that turns on an energy that this method can't give.", "These numbers aren't settled, and are only for information. The charges that came out stable are +2, +1, −1 and −2. With the Fermi level at the valence-band top, the formation energy came out at 4.55 eV at a charge of +4 and 5.26 eV or less at 0. A bound isn't a run's energy, but that of the next charge with a weakly bound carrier added. Counted from the valence-band top, the runs put the level (+2/+1) at 0.74 eV and the level (+1/−1) at 0.77 eV.", "O₂ is taken as no richer than at 1000 K and 1 bar, and all else is at 0 K. With the Fermi level less than 0.18 eV below the conduction-band bottom its energy is below zero, so it would form until it had pushed the Fermi level back. No growth is in equilibrium with so unstable a crystal. Its own atoms' chemical potentials are on average 0.07 eV higher than those that are used, and one element's may be many times that, which would shift the formation energies, but not the levels.", "Only the nearest neighbours are listed, so longer bonds may be left out. HSE06 often makes so wide a gap too narrow, by a few tenths of an eV or, in the widest, by over 2 eV, so levels may lie further from one edge or both than is given, and one just inside the true gap may be missed. The edges' error also passes into the formation energies of charged states, and of those with a shallow or localised carrier.", "The remaining notes are on the crystal's structure and ground state.", "Another structure of this formula, one from the Materials Project in space group P-3m1, lies 38 meV per atom below the crystal."]}, "run_times": {"this_property": ["Our DFT code, r²SCAN single point (12 atoms, 72 k-points): 8 s on 4 vCPUs (AMD EPYC).", "Our DFT code, HSE06 single point (12 atoms, 36 k-points): 18 s on 16 vCPUs (AMD EPYC).", "Our DFT code, r²SCAN single point with band energies (12 atoms, 150 k-points, bands at 4 k-points): 12 s on 4 vCPUs (AMD EPYC).", "Our DFT code, r²SCAN DFPT Γ-point phonons, permittivity and Born charges with their ground state (12 atoms, 72 k-points, further k-points of its own for the field's response): 24 s on 16 vCPUs (AMD EPYC).", "pydefect, finite-size charge corrections, 61 runs: 2 to 4 s each on 4 vCPUs (AMD EPYC), summing to 2.8 min.", "Its runs, timed or not, include those on the perfect crystal, and any on an element, but not those behind its hull of competing phases."]}}